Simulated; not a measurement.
{"formula": "DyCuW2O8", "space_group": "P-1", "property": "large polarons", "method": {"name": "r²SCAN, by Fröhlich's model and Feynman's solution of it, from the band masses, the Born charges and the vibrations at Γ", "program": "our DFT code", "known_error": "In our tests on six simple semiconductors and halides, the electrons' coupling lay within 20% of the value that follows from measurements in five (listed by Devreese, arXiv:cond-mat/0004497) and was half of it in CuCl (whose measured phonon we took from memory), and holes, edges of d or f bands and compounds of Pb, Bi or Po weren't tested; none of those tests used our PAW files with 4f in the core."}, "notes": ["Spin–orbit coupling is left out. Where an edge is made of the levels of W, other than s levels, it can change that carrier's mass severalfold, and the other values change with the mass.", "With 4f held in the core, the band edges are those of the other electrons, and the real crystal may have a 4f level between them.", "Masses are in electron masses, at the polar phonons' energy from each band edge, and α is the Fröhlich coupling. The model leaves out short-range forces, which can trap a carrier whatever its α.", "Here k is in the reciprocal vectors of the cell that is given.", "The remaining notes are on the crystal's structure and ground state.", "Dy is calculated as trivalent, with its 4f electrons held in the core, so their moment and levels are left out. Its PAW file is pslibrary's, regenerated with an added f projector that was set by agreement with VASP.", "r²SCAN binds monovalent Cu in oxides too weakly against divalent Cu and the metal, by about 0.1 eV for each Cu atom in our test against measurement. So it makes Cu₂O unstable against CuO and Cu, though the real one is stable.", "r²SCAN puts Cu's and Ag's filled d levels too high, so such a compound's gap is typically 0.8 to 1.5 eV too narrow, and can close.", "The ground state's values with spin–orbit coupling are our DFT code's without it, plus the changes that VASP finds in r²SCAN, since our DFT code can't add it with our PAW files that hold 4f electrons in the core."], "caution": "Some of these results are doubtful; see the notes after them.", "structure": {"cell": {"a": 5, "b": 6.012, "c": 6.029, "alpha": 109.62, "beta": 91.91, "gamma": 113.22}, "sites": [["Dy", "1a", 0, 0, 0], ["Cu", "1f", 0.5, 0, 0.5], ["W", "2i", 0.2436, 0.4797, 0.6715], ["O", "2i", 0.0061, 0.2544, 0.7868], ["O", "2i", 0.0327, 0.6936, 0.6687], ["O", "2i", 0.4563, 0.2954, 0.5238], ["O", "2i", 0.4907, 0.2661, 0.0711]], "relaxed_in": "r²SCAN", "starting_structure": "a calculated one from the Materials Project"}, "values": {"electron_frohlich_coupling": 3.46, "electron_polaron_binding_meV": 175, "electron_polaron_mass_m_e": 4.0, "hole_frohlich_coupling": 4.49, "hole_polaron_binding_meV": 232, "hole_polaron_mass_m_e": 11, "mean_longitudinal_polar_phonon_meV": 48}, "ground_state": {"method": "r²SCAN", "program": "our DFT code", "energy_above_hull_meV_per_atom": 27, "magnetic_order_without_4f_moments": "none"}, "notes_on_the_results": {"notes": ["ε∞ is 5.10 and ε₀ is 17.6, and 1/ε∞ − 1/ε₀, as a mean over directions, is 0.139. The longitudinal polar modes that screen most lie between 18 and 112 meV. One mean stands for them only roughly.", "Electrons, at a point near k = (0.14, −0.5, 0.52): the conductivity mass is 1.7, and α uses ⟨√m⟩² = 1.8. Summed over the polar modes, α is 3.46, and with a mean phonon of 48 meV the length √(ħ/2mω) is 6.6 Å. The polaron is bound by 175 meV, and its mass is 4.0. With the band's anisotropy, the coupling adds to the polaron's mass, to first order, as α = 3.94 would in a round band. By direction and band, the masses run from about 1.0 to 6.1 or more, so one mass stands for them only roughly.", "Holes, at the zone-boundary point k = (0.5, −0.5, 0): the conductivity mass is 3.4, and α uses ⟨√m⟩² = 3.1. Summed over the polar modes, α is 4.49, and with a mean phonon of 48 meV the length √(ħ/2mω) is 5.1 Å. The polaron is bound by 232 meV, and its mass is 11. By direction and band, the masses run from about 1.9 to 6.0 or more, so one mass stands for them only roughly. So heavy a carrier, with so short a length, may really be a small polaron, which this model doesn't describe. The band is no ellipsoid, and by a rough estimate its warping could change the polaron's mass by a tenth to a fifth.", "Each band within 0.12 eV of an edge is calculated out to 0.4 Å⁻¹ from it, and interpolated smoothly between the calculated directions. The conductivity mass is from the carriers' mean squared speed in those bands, by Boltzmann's weights. Their kT is set to two fifths of the phonons' energy, so that a parabolic band's current would be carried at that energy.", "For the coupling and the range of masses, a band is taken as a parabola in each direction, which understates α and the polaron's mass where it flattens further out. Where it doesn't reach the phonons' energy, the parabola is fitted where it comes nearest to that, and is rough. In the coupling, a split-off band counts by its Boltzmann factor at 300 K, or is left out if it's over 0.04 eV away and flat in some direction. A polaron's mass is the conductivity mass times the factor that Feynman's whole solution gives for the ellipsoid that best fits its band.", "With so narrow a calculated gap, ε∞ and a light band's mass can be far off, and the polarons' values with them."]}, "run_times": {"this_property": ["Our DFT code, r²SCAN DFPT Γ-point phonons, permittivity and Born charges with their ground state (12 atoms, 120 k-points, 288-point k-mesh for the field's response in a reduced basis, 640-point k-mesh for the sum of the electric susceptibility): 29 min on 16 vCPUs (Intel Xeon).", "Our DFT code, r²SCAN single point with band energies, 2 runs (12 atoms, 64 k-points): 8 s (bands at 189 k-points) and 13 s (bands at 393 k-points) on 16 vCPUs (Intel Xeon).", "Our DFT code, r²SCAN single point with band energies (12 atoms, 64 k-points, bands at 1 k-point): 30 s on 4 vCPUs (Intel Xeon).", "Together these used 7.9 vCPU-hours."]}}